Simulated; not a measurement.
{"formula": "La2Zn6Si3", "space_group": "P-62m", "property": "optical response and colour of a metal", "method": {"name": "r²SCAN", "program": "dft", "known_error": "In our tests on 21 metals, its reflectance near 633 nm missed the measured one by 4 percentage points in the median, but by 19 to 28 in copper, TiN and AuAl₂, and in an earlier test by 38 in VN."}, "notes": ["The spectrum is that of independent particles, without local fields or spin–orbit coupling. The free electrons' damping isn't calculated, but taken as 0.1 eV. The transitions between bands are smeared by 0.1 eV, and their lifetimes, which would smooth peaks and dips, are left out.", "A reflectance is a flat surface's at normal incidence, and the colour is that of its mirror reflection in daylight. They and ε are means over polarisations. The film is free-standing and has that mean ε, and the sunlight is AM1.5G. The sphere is far smaller than the wavelength, and a value for a range is a mean over photon energy.", "r²SCAN misplaces the f levels of La, so the transitions from or to them are unreliable."], "caution": "Some of these results are doubtful; see the notes after them.", "structure": {"cell": {"a": 7.572, "c": 4.111}, "sites": [["La", "2c", "1/3", "2/3", 0], ["Zn", "3f", 0.1895, 0, 0], ["Zn", "3g", 0.703, 0, 0.5], ["Si", "3g", 0.3701, 0, 0.5]], "relaxed_in": "r²SCAN", "starting_structure": "a calculated one from the Open Quantum Materials Database"}, "values": {"unscreened_plasma_energy_of_free_electrons_eV": null, "polarisation_of_plasmon_and_onset": "none, as they are those of the mean ε", "lowest_plasmon_eV": null, "interband_onset_eV": null, "reflectance_percent": {"450 nm": 57, "550 nm": 61, "633 nm": 57, "650 nm": 57}, "permittivity_at_633_nm": {"ε1": 13, "ε2": 34}, "interband_ε2": {"0.5 eV": 20, "0.75 eV": 28, "1 eV": 26, "1.25 eV": 25, "1.5 eV": 30, "2 eV": 34, "3 eV": 22, "5 eV": 8.4}, "colour_CIELAB": {"L*": 82, "a*": -4, "b*": 2, "C*": 4}, "sunlight_absorbed_by_an_opaque_piece_percent": 43, "daylight_through_a_10_nm_film_percent": 12, "width_of_hyperbolic_range_eV": 0.0, "absorption_of_a_small_sphere_in_water_um2_per_um3": {"400 to 700 nm": 9.3, "700 to 1350 nm": 2.7}, "mean_interband_ε2_from_800_to_2500_nm": 26}, "ground_state": {"method": "r²SCAN", "program": "dft", "energy_above_hull_meV_per_atom": 0, "magnetic_order": "none"}, "notes_on_the_results": {"notes": ["In this method it is a semimetal, whose few free carriers depend on how the Fermi level is smeared. Their plasma energy comes out about 1.4 eV (1.2 across c and 1.6 along c), which is too rough to count as a value, and the plasmon gets none either.", "Up to 8 eV, the mean ε₂ of the transitions between bands has a local peak of 34 at 2.2 eV. It is already over 1 at 0.3 eV, the lowest energy that is looked at, so no onset is given.", "At 633 nm, by axis, ε is 16 + 27i across c and 8.2 + 46i along c. Depending on the polarisation, it reflects 54% across c and 64% along c, a contrast of 10 points.", "The absorption of a small sphere of it in water has no strong, clear peak between 0.5 and 5 eV, but rises to 61 μm² per μm³ by 5 eV. The sphere's plasmon needs ε₁ near −3.5 and a small ε₂.", "From 2.09 eV to 2.46 eV, ε₁ is negative for one polarisation and positive for another. But to count as hyperbolic it has to be larger in size than ε₂ in both, and no such range is 0.05 eV wide. Within that stretch it comes nearest at 2.31 eV, where ε is 9.0 + 35i across c and −8.3 + 32i along c."]}, "run_times": {"this_property": ["r²SCAN single point with independent-particle optics (11 atoms, 396 k-points, 84 empty bands, k·p interpolation between the k-points): 83 min on 4 vCPUs (AMD EPYC)."]}}